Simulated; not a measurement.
{"film": "amorphous InGaZnO₄", "defect": "an oxygen vacancy", "method": "Plane-wave PAW DFT in VASP 6.6.1, with the potentials In_d, Ga_d_GW, Zn, O and H, at 450 eV, in a periodic amorphous cell of about 72 metal atoms, made self-consistent at the one k-point (¼, ¼, ¼). Each run begins with a rough one in PBEsol, which in a charged cell gives a BRMIX warning, as it starts from neutral atoms. Every run is a single point at a structure that r²SCAN relaxed in our DFT code, in a cell that a learned potential had quenched. A defect's structure is a minimum from a search about one site. It needn't be the lowest there, nor its charge the stable one. The cell has one defect for about 100 O, and a uniform background cancels any charge. Its O are matched to the perfect film's by the least movement, which also names any vacant site, and a distance from the defect is from the nearest of that site and its H. The O K edge is the absorption of X-rays by one O's 1s electron, in the dipole approximation, as the mean of three polarisations. The cell is made self-consistent, without spin, with a whole 1s electron or half of one taken from that O and from the cell, in the meta-GGA r²SCAN or LAK. With that density held, the empty levels are found at four special k-points. A line's energy is its level, plus the cost in total energy of the whole hole in the same functional, plus one constant for each method, which puts crystalline ZnO's highest peak at 537.6 eV, the median of seven published spectra, which span 1.1 eV. Lines are Gaussians, 1 eV wide at half height, and there are no vibrations or excitations of a second electron. Everything is for 528 to 548 eV. The edge is where the cross-section first reaches 0.25 Mb, the mean energy is weighted by it, and a peak is a maximum that stands out by 3% of the highest. An initial-state shift is the depth of r²SCAN's 1s level with no hole, less the mean in the perfect cell. For that, the levels of the half of the atoms that lie furthest from the defect are aligned with the perfect cell's. The O is the hydroxyl's, or at a vacancy the one within 4 Å whose level the vacancy changes most, up or down. It's compared with the O at the same site of the perfect film. A film's spectrum would be the mean over all its O. In, Ga and Zn count as bonded to O within 2.65, 2.35 and 2.5 Å, and to H within 2.45, 2.2 and 2.25, and H to O within 1.3.", "film's_making": "The film is modelled by 8 cubic, periodic and stoichiometric cells of 168 atoms, with no surface and no hydrogen of their own. A learned potential cooled each from a melt, at 10 K/ps from 1,900 to 700 K, at no pressure. r²SCAN relaxed the cells to zero pressure, though a cube keeps a shear stress of about 1 GPa, and aged them: it put a vacancy (neutral, and +2) or a proton at each O, or a hydride beside each metal atom, relaxed, undid that and relaxed again, and kept any form that was over 0.04 eV lower with no O–O or metal–metal bond. A wider search can still find lower ones. A sputtered or ALD film isn't made so, and its structure may differ.", "known_errors": "At three sites in r²SCAN with a whole hole, a 3×3×3 mesh in place of the four k-points changed the cross-section by 1% on average, and moved the edge and peaks by at most 0.1 eV, though a faint peak can come or go. No larger cell was tried, and no second code has repeated a spectrum.", "lab_check": "Six measured peaks of crystalline β-Ga₂O₃, In₂O₃ and Mg(OH)₂ were compared with our nearest ones. On the scale that we had fixed beforehand, from the highest peaks of ZnO and MgO, r²SCAN's with a whole hole were 1.0 eV off on average, or 30% of the peaks' spacing, which misses our bar of 15%. That matched different peaks of MgO, so after seeing the spectra we set the scale here on ZnO alone. On it the miss is 0.5 eV (15%) with a whole hole in either functional, which is no fresh test. Half a hole does as well on the oxides, but gives no separate first peak in the hydroxide. The heights weren't checked, and we found no measured spectrum of a film like these or of a defect.", "series": "O K edges: oxygen vacancies in amorphous InGaZnO₄", "cell": {"name": "cell 7, site 117", "atoms_with_no_defect": "In24 Ga24 Zn24 O96", "side_Å": 12.85, "film's_density_g/cm³": 5.84}, "charge": "0", "metals_about_the_vacant_site_in_the_perfect_film": "InGaZn", "atoms_within_4_Å_of_the_defect_or_described_below,_by_their_numbers_in_this_cell,_xyz_in_Å": "the vacant site: 0.00 0.00 0.00; In 2: -0.76 1.33 -0.52; Ga 42: -0.13 -0.04 1.68; Zn 68: 2.02 -0.31 -0.92; O 154: 1.22 -2.05 -1.29; O 133: -0.39 1.32 -2.56; O 88: 1.13 0.93 2.57; Zn 69: -0.62 -2.61 -1.30; O 79: 0.24 -1.73 2.49; O 103: -1.77 0.51 2.45; O 82: 3.05 0.71 0.26; O 96: -2.94 1.10 -0.43; O 89: -1.67 -1.48 -2.47; O 87: -1.20 3.09 0.68; O 155: 2.21 0.15 -2.77; Ga 37: 2.71 1.53 1.83; Zn 64: -0.72 -0.23 -3.73; In 6: -3.44 -0.67 -1.61; Ga 44: -0.47 -3.40 1.79", "O": "atom 82", "is": "the most changed O within 4 Å", "neighbours_(and_how_many_O_each_metal_has)": "Ga at 1.81 Å (4 O), Zn at 1.86 Å (3 O), Zn at 2.03 Å (4 O)", "from_the_defect_Å": 3.14, "in_the_perfect_film": "Ga at 1.81 Å (4 O), Zn at 1.93 Å (4 O), Zn at 2.00 Å (4 O)", "moved_from_there_Å": 0.06, "initial-state_shift_in_r²SCAN_eV": -0.22, "of_which_the_change_from_the_perfect_film_eV": 0.23, "absorption_in_the_perfect_film": {"cross-section_in_Mb_at_every_0.5_eV_from_528_eV": {"r²SCAN, whole hole": "0.00 0.00 0.00 0.00 0.00 0.02 0.04 0.09 0.18 0.34 0.53 0.79 1.10 1.22 1.09 0.95 0.92 0.87 0.75 0.70 0.62 0.55 0.53 0.48 0.46 0.46 0.46 0.46 0.45 0.42 0.39 0.37 0.36 0.37 0.39 0.40 0.37 0.36 0.38 0.39 0.41", "r²SCAN, half a hole": "0.00 0.00 0.00 0.00 0.02 0.03 0.06 0.11 0.19 0.28 0.43 0.66 0.92 1.04 1.06 1.09 1.14 1.09 1.03 0.94 0.80 0.75 0.70 0.64 0.60 0.58 0.58 0.58 0.57 0.52 0.47 0.45 0.44 0.46 0.47 0.44 0.42 0.42 0.44 0.45 0.42", "LAK, whole hole": "0.00 0.00 0.00 0.00 0.01 0.02 0.05 0.10 0.22 0.39 0.59 0.88 1.14 1.14 1.00 0.91 0.89 0.82 0.70 0.67 0.60 0.52 0.50 0.46 0.44 0.44 0.44 0.45 0.44 0.41 0.38 0.36 0.35 0.36 0.38 0.39 0.36 0.36 0.37 0.40 0.41"}, "peaks_in_eV_(and_Mb)": {"r²SCAN, whole hole": "534.4 (1.22), 545.3 (0.41)", "r²SCAN, half a hole": "536.0 (1.14), 544.9 (0.48)", "LAK, whole hole": "534.2 (1.18), 545.3 (0.40)"}, "edge_eV": {"r²SCAN, whole hole": 532.22, "r²SCAN, half a hole": 532.33, "LAK, whole hole": 532.11}, "mean_energy_eV": {"r²SCAN, whole hole": 538.61, "r²SCAN, half a hole": 538.93, "LAK, whole hole": 538.53}}, "absorption_with_the_defect": {"cross-section_in_Mb_at_every_0.5_eV_from_528_eV": {"r²SCAN, whole hole": "0.00 0.00 0.00 0.00 0.00 0.01 0.04 0.14 0.29 0.40 0.55 0.75 0.91 1.03 0.99 0.93 0.93 0.88 0.75 0.64 0.56 0.53 0.55 0.55 0.50 0.46 0.46 0.46 0.43 0.42 0.41 0.39 0.38 0.40 0.44 0.45 0.41 0.37 0.36 0.38 0.42", "r²SCAN, half a hole": "0.00 0.00 0.00 0.00 0.01 0.03 0.08 0.17 0.28 0.42 0.53 0.61 0.79 0.93 0.96 1.01 1.10 1.09 0.99 0.85 0.71 0.70 0.73 0.69 0.61 0.57 0.58 0.56 0.54 0.53 0.48 0.46 0.46 0.49 0.52 0.49 0.45 0.42 0.43 0.46 0.45", "LAK, whole hole": "0.00 0.00 0.00 0.00 0.00 0.01 0.06 0.18 0.32 0.41 0.58 0.78 0.94 1.02 0.95 0.93 0.91 0.82 0.68 0.60 0.53 0.51 0.53 0.52 0.48 0.45 0.44 0.44 0.42 0.40 0.40 0.38 0.38 0.40 0.43 0.43 0.40 0.36 0.35 0.38 0.42"}, "peaks_in_eV_(and_Mb)": {"r²SCAN, whole hole": "534.6 (1.04), 545.4 (0.45)", "r²SCAN, half a hole": "536.2 (1.11), 539.0 (0.73), 545.0 (0.52)", "LAK, whole hole": "534.4 (1.02), 545.3 (0.44)"}, "edge_eV": {"r²SCAN, whole hole": 531.86, "r²SCAN, half a hole": 531.85, "LAK, whole hole": 531.73}, "mean_energy_eV": {"r²SCAN, whole hole": 538.73, "r²SCAN, half a hole": 538.98, "LAK, whole hole": 538.65}}, "change_from_the_perfect_film_eV": {"edge": {"r²SCAN, whole hole": -0.37, "r²SCAN, half a hole": -0.48, "LAK, whole hole": -0.38}, "mean energy": {"r²SCAN, whole hole": 0.12, "r²SCAN, half a hole": 0.05, "LAK, whole hole": 0.12}}, "run_times": ["r²SCAN ground state, with core levels and field gradients, in VASP, 2 runs (167 to 168 atoms): 541 to 816 s each on 16 vCPUs (AMD EPYC).", "r²SCAN single point with a core hole, and its absorption at that density, in VASP, 2 runs (167 to 168 atoms): 2,027 to 3,031 s each on 16 vCPUs (AMD EPYC).", "r²SCAN single point with half a core hole, and its absorption at that density, in VASP, 2 runs (167 to 168 atoms): 1,656 to 3,047 s each on 16 vCPUs (AMD EPYC).", "LAK single point with a core hole, and its absorption at that density, in VASP, 2 runs (167 to 168 atoms): 2,139 to 2,963 s each on 16 vCPUs (AMD EPYC).", "LAK ground state, with core levels and field gradients, in VASP, 2 runs (167 to 168 atoms): 664 to 879 s each on 16 vCPUs (AMD EPYC)."]}